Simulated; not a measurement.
{"material": "amorphous Si₆₂Ge₂₄B₁₄ oxide", "nominal_atomic_percent": {"B": 4.78, "Ge": 8.19, "O": 65.87, "Si": 21.16}, "how_its_cells_were_made": "The learned potential PET-MAD-S 1.6 cooled 6 melts of about 99 atoms (starting temperature 4400 to 4500 K) at 120 K/ps, with its pressure corrected to DFT's, to 45% of their starting temperature, and then to 300 K in a few ps. VASP, in r²SCAN+rVV10 without spin, then relaxed each glass's atoms and volume at 0 K. Springs kept the hot anions from pairing. So fast a quench leaves more disorder than a real glass has, and the composition may really crystallise or unmix.", "cell": "Number 2 of 6. One cell's values scatter about the glass's.", "atoms_in_the_cell": {"B": 6, "Ge": 8, "O": 67, "Si": 21}, "structure": {"method": "A learned potential's quench, last relaxed in r²SCAN+rVV10 by our DFT code.", "cubic_cell_side_angstrom": 11.613, "positions_angstrom": {"B": [[5.76, 5.07, 3.97], [8.84, 6.89, 10.47], [4.04, 8.43, 1.26], [7.42, 9.01, 1.8], [0.75, 2.91, 8.53], [2.57, 3.55, 5.19]], "Ge": [[4.37, 6.07, 0.13], [4.75, 10.17, 10.71], [9.71, 2.13, 8.37], [3.3, 8.83, 4.09], [1.32, 10.32, 6.06], [7.8, 1.81, 10.68], [4.97, 1.45, 0.06], [1.12, 2.4, 3.08]], "O": [[2.66, 6.1, 0.41], [8.25, 8.01, 9.96], [0.17, 0.99, 3.44], [0.08, 5.96, 0.49], [3.27, 3.28, 6.34], [1.39, 6.06, 9.76], [11.31, 2.19, 9.04], [0.26, 6.79, 5.42], [4.87, 9.25, 4.73], [8.9, 3.66, 8.23], [9.26, 6.87, 0.15], [1.35, 1.94, 1.4], [6.94, 8.61, 0.58], [2.8, 7.3, 4.76], [9.64, 2.36, 2.63], [5.16, 5.48, 7.46], [3.46, 9.0, 2.35], [8.44, 3.43, 10.82], [6.08, 1.81, 10.37], [5.25, 10.38, 7.08], [6.64, 4.53, 9.34], [0.55, 4.2, 8.1], [0.11, 3.83, 3.22], [2.09, 6.17, 7.16], [5.31, 4.7, 0.68], [0.22, 0.05, 5.97], [7.37, 9.48, 5.66], [7.09, 4.95, 3.69], [9.55, 0.43, 4.45], [4.61, 6.02, 10.01], [0.49, 8.99, 6.8], [7.93, 1.0, 0.6], [9.39, 4.17, 4.54], [8.96, 5.79, 9.68], [2.62, 10.75, 7.1], [9.02, 6.68, 4.4], [9.72, 4.97, 1.99], [7.81, 8.07, 2.68], [1.94, 2.27, 8.4], [8.71, 1.08, 9.37], [4.75, 7.26, 1.36], [5.85, 7.78, 6.73], [4.21, 1.17, 7.69], [2.03, 9.96, 4.49], [9.61, 8.06, 6.58], [3.36, 1.97, 11.19], [3.12, 3.67, 1.61], [6.32, 9.8, 10.01], [5.36, 2.25, 1.57], [2.07, 4.79, 4.92], [9.94, 11.49, 1.83], [7.51, 5.59, 6.19], [11.28, 6.71, 7.95], [8.71, 10.28, 11.29], [3.88, 8.94, 11.59], [3.86, 10.74, 9.35], [9.86, 1.62, 6.73], [5.28, 5.92, 4.91], [9.49, 10.63, 6.58], [1.47, 3.88, 11.17], [10.42, 7.5, 2.32], [4.97, 11.36, 0.36], [4.17, 3.59, 8.83], [4.87, 4.27, 3.33], [7.62, 10.35, 2.04], [9.62, 9.19, 4.28], [2.37, 2.52, 4.29]], "Si": [[11.18, 7.66, 6.65], [4.73, 3.71, 1.84], [8.27, 5.32, 4.76], [5.81, 9.25, 6.06], [2.32, 2.84, 0.47], [6.0, 6.22, 6.34], [1.37, 5.5, 11.27], [10.22, 0.9, 3.06], [10.1, 3.85, 3.1], [8.23, 4.39, 9.51], [1.83, 6.27, 5.54], [9.26, 7.89, 3.39], [10.3, 6.29, 1.23], [8.97, 9.33, 5.79], [10.22, 0.28, 5.92], [8.57, 11.2, 1.02], [3.42, 2.58, 7.8], [0.95, 5.76, 8.25], [5.13, 4.89, 8.95], [4.01, 11.17, 7.79], [7.58, 9.2, 10.82]]}}, "density": {"method": "The volume that VASP's r²SCAN+rVV10 gave after the learned potential's quench.", "known_error": "It was 4% from the measured density (root mean square) in 45 oxide glasses and dense films.", "g_per_cm3": 2.45}, "thermal_conductivity": {"method": "Calculated by the harmonic theory of Allen and Feldman, in r²SCAN+rVV10 without spin, by our plane-wave PAW DFT code. That relaxed the cell's atoms again at its volume, to 0.003 eV/Å, and found its force constants by perturbation theory, at 500 eV and Γ. They were interpolated to 4×4×4 wavevectors, with the long-ranged forces of the Born charges. A mode's diffusivity sums its couplings to the others by the heat flux, and we gave that sum's delta function a Gaussian's standard deviation of 1.5 meV, which is four spacings of the lower half of the modes. The modes have Bose–Einstein statistics, and the structure is frozen at every temperature. Anharmonicity, the long free paths of sound waves, any electrons' heat and a film's interfaces are left out.", "known_error": "It usually reads low, and it failed its check on films. For about 55 bulk oxide glasses at room temperature, it gave a median 0.8 of the measured value, and 0.65 to 1.1 for eight in ten. About a quarter of those were measured as diffusivities, which we multiplied by our own heat capacities. For 19 oxide and nitride films the median was 0.8 too, but that range was 0.5 to 1.6, and it predicted the changes between one laboratory's films no better than assuming none. In–Zn and In–Ga–Zn oxides read 0.45 to 0.75, and no oxide of Hf or Zr could be checked. Other temperatures are nearly unchecked, and the cold values can be much lower still, as Si₃N₄'s was at 100 K.", "at_300_k_w_per_m_k": 0.648, "along_x_y_and_z_at_300_k_w_per_m_k": [0.646, 0.682, 0.616], "by_temperature_w_per_m_k": {"100 K": 0.373, "150 K": 0.484, "200 K": 0.557, "250 K": 0.609, "300 K": 0.648, "400 K": 0.703, "500 K": 0.738, "600 K": 0.761}}, "dielectric_response": {"method": "Perturbation theory in r²SCAN+rVV10 by our DFT code, on a shifted 2×2×2 mesh, with the ions' part from the harmonic modes at Γ. One soft mode can dominate that part in a cell.", "known_error": "These weren't themselves checked against measurements. In 356 oxide cells both constants were a median 2% above those of a method in VASP, whose static constant erred by about 25% against measured oxides. That one was 1.6 to 1.8 times too high for five of nine films with much La or Zr, and only 0.4 to 0.6 of the four highest measured constants, those of Nb₂O₅, SrTa₂O₆, LaLuO₃ and a bismuth borate.", "electronic_dielectric_constant": 2.19, "static_dielectric_constant": 3.9, "mean_born_charges_e": {"B": 2.23, "Ge": 3.17, "O": -1.58, "Si": 3.2}}, "run_times": ["r²SCAN+rVV10 relaxation, perturbation theory with a field and Allen–Feldman sums in our DFT code (102 atoms): 510 s on 16 vCPUs (AMD EPYC)."]}